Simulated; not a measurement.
{"formula": "Nd2Zr2O7", "space_group": "Fd-3m", "property": "the electronic and static permittivities, Born charges and optical vibrations at Γ", "method": {"name": "the dielectric response, starting from the crystal as relaxed in PBE+D3", "program": "our DFT code", "run_in": "PBE+D3", "as_run": ["Our DFT code calculated the response to a field and the vibrations at Γ by perturbation theory in PBE+D3, for the relaxed crystal."], "by_quantity": ["birefringence: PBE+D3, of the electrons alone, at long wavelengths; in size", "refractive index: PBE+D3, of the electrons alone, at long wavelengths"], "in_general": "Perturbation theory gives the electronic permittivity and, except in most magnets, the Born charges. Where it can't take the ground state's functional, another stands in. Harmonic vibrations give the ions' part. Against measurements, r²SCAN's electronic permittivity was typically 5% off (HSE06's 2%), at worst 31% high or 66% low, and the top frequency 3%. Across 120 crystals, r²SCAN's static permittivity was typically 4% off below 20, and 21% above. Our DFT code gives the electrons' response and force constants. A repeat uses VASP. Our own scripts take slopes where runs give only forces or Berry phases, impose symmetry and sum rules, find the modes, and apply Gonze and Lee's formulas.", "caveats": ["Our PAW files hold the 4f electrons of Nd in the core, as those of a trivalent ion, so its 4f moments and levels are left out unless a method treats that shell by name."]}, "notes": ["Our DFT code calculated the response to a field and the vibrations at Γ by perturbation theory in PBE+D3, for the relaxed crystal."], "values": {"electronic_permittivity": 4.81, "static_permittivity": 37.0, "refractive_index": 2.192, "birefringence": 0, "lowest_optical_vibration_at_Γ_in_cm⁻¹": 40, "highest_vibration_at_Γ_without_the_longitudinal_shift_in_cm⁻¹": 738, "highest_vibration_at_Γ_with_the_longitudinal_shift_in_cm⁻¹": 738}, "structure": {"origin_choice": 2, "cell": {"a": 10.703}, "sites": [["Nd", "16c", 0, 0, 0], ["Zr", "16d", 0.5, 0.5, 0.5], ["O", "8a", 0.125, 0.125, 0.125], ["O", "48f", 0.4153, 0.125, 0.125]], "relaxed_in": "PBE+D3", "starting_structure": "a measured one from the Crystallography Open Database"}, "notes_on_the_results": {"notes": ["Electronic permittivity ε∞, with the ions held: 4.81. Well below the gap and above the vibrations, the mean gives a refractive index of 2.192.", "Born charges in e, as means over directions: Nd +4.13, Zr +5.70 (principal values +4.96, +6.07 and +6.07), O1 −2.82, O2 −2.81 (principal values −4.01, −2.48 and −1.94).", "Static permittivity, with the ions free and the cell held: 37.0. Of the 32.2 that the ions add to the mean, 10.1 comes from the vibration at 184 cm⁻¹ (kinetic energy 46% Zr, 43% O and 11% Nd), 9.45 from that at 118 cm⁻¹ (78% Nd and 14% O) and 7.81 from that at 320 cm⁻¹ (53% Zr and 38% O). The lowest vibration that adds 0.1 or more is at 88 cm⁻¹ (46% Zr, 42% Nd and 12% O), and adds 3.86. The polar vibrations' mean frequency, weighted by what each adds and taken over inverse squares, is 144 cm⁻¹.", "Optical vibrations at Γ, without the longitudinal shift, run from 40 to 738 cm⁻¹, and number 63. The lowest one's kinetic energy is 99% Nd, and the highest one's 100% O. With the field that a long polar wave brings, the polar vibrations reach 652 cm⁻¹ at most, so the highest frequency is still the 738 of one that isn't polar."]}, "run_times": {"this_calculation": ["Our DFT code, PBE+D3 DFPT Γ-point phonons, permittivity and Born charges with their ground state (22 atoms, 3×3×3 k-mesh, 4×4×4 k-mesh for the field's response in a reduced basis): 1.9 min on 16 vCPUs (Intel Xeon)."]}}